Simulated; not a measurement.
{"fragment": "Cu(cod)", "formula": "CuC8H12", "abbreviations": {"cod": "1,5-cyclooctadiene, C8H12"}, "face": "Cu(111)", "about": "Part of a network of reactions for the thermal atomic layer deposition of Cu on itself. The slab was cut from the crystal at rev-vdW-DF2's lattice (a = 3.608 Å), and is 6.2 Å thick, with its lowest 50% of atoms held. In rev-vdW-DF2's tests of this slab with Cl, CO and an adatom, a finer k-mesh than the energies' moved an energy of adsorption by up to 0.02 eV (1.4%), a wider cell (where the site was the same) by 0.03 eV (2.2%), and more held layers by 0.04 eV (3.0%), where the percentages are of those energies' mean size.", "method": "Plane-wave PAW DFT. rev-vdW-DF2 made the structures and vibrations, from starts that learned potentials proposed, and r²SCAN+rVV10, optB88-vdW and RPBE are single points on those structures. optB88-vdW is close kin to rev-vdW-DF2, so their agreement shows little, and RPBE has no dispersion, so it binds large fragments too weakly. A star marks what is adsorbed. Each fragment is alone in its cell on a clean face, where a film that grows is crowded and rough. Energies are electronic, with no zero-point energy unless they say so. The slab is Cu64, with its lowest 32 atoms held, in a cell of 0.90 nm² by 25 Å, with a dipole correction. Its k-mesh is 2×2 shifted for structures and 4×4 shifted for energies, which are extrapolated from a Gaussian smearing of 0.2 eV. Each energy had a search for lower electronic states. rev-vdW-DF2's also tested for a magnet, and the other methods have spin only where it found one. Free molecules and solids were relaxed in rev-vdW-DF2 too, in cells and meshes of their own, and each method has one cutoff for them and the slab. Atoms count as bonded within 1.22 times the sum of their covalent radii plus 0.1 Å, and hollows of different stacking aren't told apart. Wavenumbers are with the slab held still, so by the reduced mass the stretch of a bond to one of its atoms is too low, by up to about half where that atom is much the lighter.", "search": "The learned potential PET-MAD relaxed 112 starts, which were made by docking it at random sites. It then tried 96 changes to the lowest. Another learned potential relaxed 144 more starts. DFT relaxed 5 of the proposed structures.", "known_errors": ["Against 9 binding energies of H, O and small molecules on Ru, Rh and Ir, derived from measurements, the mean absolute error was 0.33 eV (29% of the mean size) in rev-vdW-DF2, 0.49 (43%) in r²SCAN+rVV10, 0.33 (29%) in optB88-vdW and 0.29 (25%) in RPBE. In rev-vdW-DF2, all of them were too strong. RPBE's error is mostly that of NH₃ and two alkanes, which it binds too weakly or not at all. In rev-vdW-DF2, 7 differences between them of over 0.2 eV (0.61 on average) were 25% off, and 100% had the right sign. So rev-vdW-DF2 missed our pass mark (0.2 eV and 25%, with differences under 50% off and 85% right in sign). Trends between faces are barely tested. No measured case had a halogen, a precursor or a large ligand, or was on Mo or a compound.", "In all 26 whole reactions that were checked against tabulated enthalpies (of metal halides, carbonyls and RuO₄), all four methods put the way from the gaseous precursor to the film too far uphill, by a mean 1.6 to 1.9 eV a molecule (47% to 57% of the mean size). Their spread doesn't show this error, and how it's shared among the steps is unknown.", "A random 75 early fragments were searched again, about three times as hard and from another seed. In rev-vdW-DF2 that found a state over 0.1 eV lower (3% of a mean formation energy) in 6 of them, by at most 0.8 eV. The larger ones among them had had about 50 to 65 starts on PET-MAD, where later ones have 112."], "first_starts_that_became_something_else_on_PET-MAD": {"Cu([CH]1[CH2][CH2][CH]2[CH][CH2][CH2][CH]12)*": 10}, "formation_energy_eV": {"reaction": "Cu(solid) + 8 CH4(g) → Cu(cod)* + 10 H2(g)", "rev-vdW-DF2": 7.43, "r²SCAN+rVV10": 8.24, "optB88-vdW": 7.27, "RPBE": 9.55, "range": "2.28 eV, 28% of their mean size (0.97 eV without RPBE)", "signs": "agree"}, "in_rev-vdW-DF2": {"bonded": "Cu to 3 Cu", "bonds_to_the_slab_Å": {"Cu1–Cu(s)": [2.4, 2.44, 2.52]}, "own_bonds_Å": {"Cu1–C2": 2.28, "Cu1–C4": 2.22, "C2–C4": 1.37, "C4–C6": 1.5, "C6–C9": 1.55, "Cu1–C12": 2.3, "C9–C12": 1.51, "Cu1–C14": 2.23, "C12–C14": 1.37, "C14–C16": 1.51, "C2–C19": 1.51, "C16–C19": 1.55}, "bader_charge_e": 0.34, "bader_charges_e": {"Cu1": 0.28, "C2": -0.09, "C4": -0.1, "C6": 0.04, "C9": 0.05, "C12": -0.09, "C14": -0.1, "C16": 0.04, "C19": 0.05}, "work_function_eV": {"clean": 5.02, "with_it": 3.38}, "d_band_centre_of_the_bonded_atoms_when_clean_eV": -2.44, "largest_move_of_a_slab_atom_Å": 0.05, "wavenumbers_cm-1": "34 40 42 55 88 90 129 157 170 205 222 270 304 342 386 471 490 644 656 718 735 801 812 841 857 890 943 955 970 983 993 1060 1068 1144 1163 1171 1212 1235 1247 1289 1297 1330 1335 1376 1381 1412 1417 1436 1469 1566 1573 2900 2901 2943 2946 2955 2959 2989 3004 3006 3009 3027 3030", "structure_Å": "Cu1 0.00 0.00 1.93; C2 1.59 0.15 3.57; H3 2.43 0.50 2.96; C4 1.22 -1.16 3.39; H5 1.82 -1.75 2.69; C6 0.16 -1.93 4.13; H7 0.62 -2.44 5.00; H8 -0.18 -2.74 3.46; C9 -1.06 -1.11 4.61; H10 -1.86 -1.83 4.87; H11 -0.82 -0.57 5.54; C12 -1.60 -0.16 3.58; H13 -2.44 -0.52 2.97; C14 -1.23 1.15 3.39; H15 -1.84 1.73 2.69; C16 -0.17 1.92 4.13; H17 -0.63 2.44 5.00; H18 0.17 2.72 3.45; C19 1.05 1.11 4.60; H20 0.82 0.57 5.53; H21 1.85 1.82 4.86; Cu(s) 0.06 -1.62 0.01; Cu(s) -1.24 0.60 -0.03; Cu(s) 1.35 0.59 -0.01"}, "run_times": ["a search for a fragment's poses with the learned potential PET-MAD (85 atoms): 589 s on 16 vCPUs (AMD EPYC).", "relaxations with a learned potential, and not DFT (85 atoms): 13 s on one shared H100.", "rev-vdW-DF2 relaxation of a slab, 6 runs (64 to 85 atoms): 33 to 331 s each on 16 vCPUs (AMD EPYC, Intel Xeon).", "rev-vdW-DF2 single point on a slab, with a search for lower electronic states, 3 runs (64 to 85 atoms): 22 to 925 s each on 16 vCPUs (AMD EPYC, Intel Xeon).", "r²SCAN+rVV10 single point on a slab, with a search for lower electronic states, 2 runs (64 to 85 atoms): 210 to 294 s each on 16 vCPUs (AMD EPYC).", "optB88-vdW single point on a slab, with a search for lower electronic states, 2 runs (64 to 85 atoms): 73 to 76 s each on 16 vCPUs (AMD EPYC, Intel Xeon).", "RPBE single point on a slab, with a search for lower electronic states, 2 runs (64 to 85 atoms): 50 to 57 s each on 16 vCPUs (AMD EPYC).", "rev-vdW-DF2 force constants of an adsorbate by finite differences in the DFT code, 4 runs (85 atoms): 404 to 659 s each on 16 vCPUs (AMD EPYC, Intel Xeon)."]}